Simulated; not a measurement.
{"formula": "Ra3Ti2O7", "space_group": "I4/mmm", "property": "relaxed structure and formation energy", "method": {"name": "r²SCAN", "program": "dft", "known_error": "On oxides and halides in our tests, it missed measured formation enthalpies by 0.07 eV per atom and volumes by 1% on average."}, "notes": ["A learned potential took the relaxation's first steps, and DFT finished it. No distortion of lower symmetry was looked for, except any that an order of spins or orbitals brings, so the crystal may be unstable against one.", "The values with spin–orbit coupling rest on a further run, with no atom moved. All the others leave it out.", "The hull is built from a list of measured and predicted phases of these elements, in the same method. Most of those were relaxed by a learned potential and then loosely by DFT, which in a few left the potential's cell as it was.", "In our tests the cohesive energies of 22 transition metals missed by 0.4 eV per atom on average, and a compound carries its elements' errors in proportion.", "A label such as Ra1 counts that element's sites, in the structure's order.", "The formation energy is relative to bcc Ra, ω-Ti (lower in r²SCAN than its usual form) and O₂ molecules.", "Nearly all the compounds of Ra from which the hull is built are copies of like elements' compounds, so a missing competing phase is likelier than usual.", "Radium has no stable isotope, so this crystal is radioactive.", "The gap in r²SCAN is typically 20 to 30% too narrow, by our tests.", "With spin–orbit coupling a gap in r²SCAN is usually too narrow, so it needn't be nearer the real one than the gap without."], "values": {"formation_energy_eV_per_atom": -3.193, "energy_above_hull_meV_per_atom": 38, "cohesive_energy_eV_per_atom": 6.0, "band_gap_eV": 2.21, "gap_is_direct": true, "least_direct_gap_eV": 2.21, "density_g_per_cm3": 8.12, "volume_Å3_per_atom": 15.1, "magnetic_order": "none", "formation_energy_with_spin_orbit_eV_per_atom": -3.194, "band_gap_with_spin_orbit_eV": 2.05, "least_direct_gap_with_spin_orbit_eV": 2.05, "dimensions_of_bonding": 3, "is_polar": false, "nearest_neighbours_Å": {"Ti–O": 1.92, "Ra–O": 2.81}, "neighbours": {"Ra1": "12 O (4 at 2.87 and 8 at 2.89 Å) [RaO₁₂ cuboctahedron]", "Ra2": "9 O (4 at 2.81, 4 at 2.87 and 1 at 3.00 Å)", "Ti": "6 O (1 at 1.92, 4 at 2.03 and 1 at 2.06 Å) [TiO₆ octahedron]", "O1": "2 Ti at 2.06 Å (180° apart) and 4 Ra at 2.87 Å", "O2": "1 Ti at 1.92 Å and 5 Ra (4 at 2.87 and 1 at 3.00 Å)", "O3": "2 Ti at 2.03 Å (180° apart) and 4 Ra (2 at 2.81 and 2 at 2.89 Å)"}, "shortest_distances_of_other_pairs_Å": {"Ra–Ti": 3.47}, "lowest_mixture_of_other_formulas": [{"formula": "Ra2TiO4", "space_group": "P2_1/c", "share_of_atoms": 0.583, "formation_energy_eV_per_atom": -3.189, "structure_is_by_analogy": true}, {"formula": "RaTiO3", "space_group": "Amm2", "share_of_atoms": 0.417, "formation_energy_eV_per_atom": -3.29, "structure_is_by_analogy": true}], "energy_above_that_mixture_meV_per_atom": 38}, "structure": {"cell": {"a": 4.063, "c": 21.956}, "sites": [["Ra", "2a", 0, 0, 0], ["Ra", "4e", 0, 0, 0.1825], ["Ti", "4e", 0, 0, 0.4063], ["O", "2b", 0, 0, 0.5], ["O", "4e", 0, 0, 0.3189], ["O", "8g", 0, 0.5, 0.0938]], "relaxed_in": "r²SCAN", "before_relaxation": {"source": "a guess, made by putting other elements into another crystal's structure, with its cell estimated from like compounds, by learned potentials and a fit to DFT's volumes", "space_group": "I4/mmm", "cell": {"a": 4.077, "c": 21.737}, "sites": [["Ra", "2a", 0, 0, 0], ["Ra", "4e", 0, 0, 0.1826], ["Ti", "4e", 0, 0, 0.406], ["O", "2b", 0, 0, 0.5], ["O", "4e", 0, 0, 0.3176], ["O", "8g", 0, 0.5, 0.0939]]}}, "notes_on_the_results": {"notes": ["Through its 12 O, Ra1 shares faces with 6 Ra and 8 Ti, and corners with 12 Ra. Through its 9 O, Ra2 shares faces with 5 Ra and 4 Ti, edges with 4 Ra, and corners with 8 Ra and 1 Ti. Through its 6 O, Ti shares faces with 8 Ra, and corners with 1 Ra and 5 Ti (Ti–O–Ti 180°).", "Another structure of this formula, one built by analogy with a form of Ba₃Ti₂O₇, in space group Fmm2, lies 11 meV per atom below the crystal. That structure has a formation energy of −3.204 eV per atom and 15.5 Å³ per atom, and is listed with 12 atoms in its primitive cell. On its own mesh of k-points, that structure's gap is 3.1 eV in r²SCAN.", "The relaxed crystal is itself among the listed phases, one built by analogy with a form of Ba₃Hf₂O₇.", "No moments survive from a start with parallel spins.", "The band gap is direct, at the zone-boundary point k = (0, 0, 1). The valence bands are as high at a point near k = (0.22, 0, 0), to within 0.01 eV. The conduction bands are as low at Γ, to within 0.01 eV. Here k is in the reciprocal axes of the conventional cell."]}, "run_times": {"relaxation_and_ground_state": ["The learned potential PET-MAD, first guess at the structure, which DFT may not use (12 atoms): 8 s on 4 vCPUs (AMD EPYC).", "r²SCAN single point, 3 runs (12 atoms): from 12 s (49 k-points) to 40 s (64 k-points, spin-polarised) on 4 vCPUs (Intel Xeon), summing to 70 s.", "r²SCAN relaxation (12 atoms, 64 k-points, 6 steps): 1.7 min on 4 vCPUs (Intel Xeon).", "r²SCAN single point with band energies, 3 runs (12 atoms, 64 k-points): from 13 s (bands at 19 k-points) to 21 s (bands at 52 k-points) on 4 vCPUs (Intel Xeon), summing to 48 s.", "r²SCAN+SOC single point with band energies (12 atoms, 49 k-points, bands at 9 k-points): 72 s on 4 vCPUs (Intel Xeon).", "r²SCAN+SOC single point with band energies (12 atoms, 49 k-points, with a search for the band edges over many further k-points): 2.1 min on 16 vCPUs (Intel Xeon).", "Together these used 54 vCPU-minutes."]}}